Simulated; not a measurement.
{"formula": "SnO2", "space_group": "P4_2/mnm", "property": "a dopant's or impurity's charge states, levels and formation energy", "of": {"defect": "Er on Sn's site"}, "series": ["Guests on Sn's site in SnO2 (P4_2/mnm)", "Er on Sn's site in different crystals"], "results": {"r²SCAN": {"method": {"name": "r²SCAN supercell at one k-point, searched from several starting structures in PBEsol, corrected for its size, and set against HSE06's band edges, with the energies of the states that are stable or nearly so from a larger supercell of 144 atoms, with the 4f electrons of Er held in the core, as many as Er³⁺ has", "program": "VASP 6.6.1 for the supercells and the alignment of the band edges, and our DFT code for the host's permittivities, gap in HSE06 and competing phases, with our own scripts for the search, the relaxations and the size correction", "known_error": "As it's run here, 23 levels of single acceptors were 0.20 eV from measured ones on average, or 48% of their mean depth, and mostly too deep. It gave no value for 1 more, which may be the harder ones. The tests of the method as it's run here weren't blind: the calculation, and our rules for which values count, were refined after results on those cases had been seen, though nothing was fitted to them. With earlier builds and no larger supercell, a blind test missed our pass mark on 15 acceptors, whose depths were 0.20 eV from measured ones on average (75% of the mean depth), and mostly too large. Any level at which the 4f shell of Er gains or loses an electron is missing, and so is any charge that needs one. Localised holes have come out as much as 0.8 eV too deep, which for Zn in Ga₂O₃ was 108% of the measured depth. Formation energies were checked only for 8 interstitial 3d metals in Si, and were 0.43 eV (16%) from measured ones on average, and mostly too low.", "formation_energies": "They are VASP's, all raised by 0.43 eV, which is our DFT code's difference from it on single points at a charge of −1, each with its own elements. That is because VASP's PAW files here are lighter. The codes' difference can change with the guest's valence and bonds, so at another charge most of that shift may not apply."}, "values": {"host_band_gap_in_HSE06_eV": 2.85, "stable_charges": [0, -1], "further_charges_may_be_stable": true, "transition_levels": [{"charges": "0/-1", "rests_on": "the carrier's orbital in the distorted cell without it, which avoids self-interaction", "above_valence_band_eV": 0.86, "below_conduction_band_eV": 1.99, "kind": "hole localised at the defect"}], "formation_energy_with_fermi_level_at_valence_band_top_eV": {"+1": 3.11, "0": 2.79, "-1": 3.65}, "formation_energy_with_fermi_level_in_mid_gap_eV": 2.22, "growth_for_these_energies": {"favours_the_defect": "most", "chemical_potentials_from_elements_at_0_K_eV": {"Er": -8.26, "Sn": -3.41}, "in_equilibrium_with": ["O₂ gas at 1000 K and 1 bar", "solid Er₂Sn₂O₇ from the Materials Project"]}, "unpaired_electrons_outside_4f_shells": {"0": 1, "-1": 0}, "capture_of_a_carrier": {"charge_before": 0, "captures": "electron", "zero_phonon_line_eV": 1.99, "relaxation_energy_eV": 1.06, "mean_phonon_energy_meV": 50, "huang_rhys_factor": 21.3, "classical_barrier_to_nonradiative_capture_eV": 0.21, "emission_peak_if_radiative_eV": 0.94, "emission_width_at_300_K_eV": 0.63}}, "bader_charges": {"method": "Bader's partition of r²SCAN's density in our DFT code, on VASP's structures and spins, in units of e. They are usually much smaller than formal charges.", "by_the_cell's_charge": {"−1": {"guest": 2.23, "atom_that_it_replaces": 2.63, "nearest_neighbours": [{"element": "O", "count": 6, "mean_charge": -1.34, "in_the_perfect_crystal": -1.31}]}}}, "second_code": {"method": "Our DFT code repeated the stable states in r²SCAN as single points on VASP's structures and spins, with its own PAW files and its own energies of the elements. It then searched each for a lower electronic state, with the spin free and the atoms held. The structures, the band edges, any change in a larger supercell and any hydrogen-like estimate are taken from the first calculation, so those aren't checked. For a localised carrier only the closed shell at its structure was repeated, since its energy is taken from that.", "levels_above_valence_band": {"(0/−1)": {"VASP_eV": 0.86, "dft_eV": 0.82, "difference_as_percent_of_the_gap": -1.4}}, "formation_energy_from_the_elements_in_mid_gap": {"VASP_eV": -3.06, "dft_eV": -2.62, "difference_as_percent": 14.2}, "search_by_charge": {"−1": "It found no state more than 0.05 eV lower."}}}, "HSE06": {"method": {"name": "HSE06 supercell at one k-point, with the atoms relaxed from where r²SCAN left them after a search in PBEsol, and corrected for its size, with r²SCAN's changes of energy in a larger supercell of 144 atoms, with the 4f electrons of Er held in the core, as many as Er³⁺ has", "program": "Our DFT code, after the semilocal runs in VASP 6.6.1, with our own scripts for the search, the relaxations and the size correction", "known_error": "As it's run here, 22 levels of single acceptors were 0.12 eV from measured ones on average, or 29% of their mean depth. It gave no value for 2 more, which may be the harder ones. The tests of the method as it's run here weren't blind: the calculation, and our rules for which values count, were refined after results on those cases had been seen, though nothing was fitted to them. Any level at which the 4f shell of Er gains or loses an electron is missing, and so is any charge that needs one. It usually binds a localised hole less deeply than the study in r²SCAN does."}, "values": {"host_band_gap_eV": 2.86, "stable_charges": [1, 0, -1], "further_charges_may_be_stable": true, "transition_levels": [{"charges": "+1/0", "above_valence_band_eV": 0.11, "below_conduction_band_eV": 2.75}, {"charges": "0/-1", "above_valence_band_eV": 0.5, "below_conduction_band_eV": 2.36}], "capture_of_a_carrier": {"charge_before": 0, "captures": "electron", "zero_phonon_line_eV": 2.36, "relaxation_energy_eV": 1.2, "mean_phonon_energy_meV": 47, "huang_rhys_factor": 25.5, "classical_barrier_to_nonradiative_capture_eV": 0.28, "emission_peak_if_radiative_eV": 1.17, "emission_width_at_300_K_eV": 0.66}}}, "DD-RSH-CAM": {"method": {"name": "DD-RSH-CAM supercell at one k-point, with the atoms relaxed from where r²SCAN left them after a search in PBEsol, and from its own state with a further hole, and corrected for its size, with r²SCAN's changes of energy in a larger supercell of 144 atoms, with the 4f electrons of Er held in the core, as many as Er³⁺ has", "program": "Our DFT code, after the semilocal runs in VASP 6.6.1, with our own scripts for the search, the relaxations and the size correction", "known_error": "As it's run here, 20 levels of single acceptors were 0.53 eV from measured ones on average, or 122% of their mean depth, and mostly too deep. We count that as a miss. It gave no value for 4 more, which may be the harder ones. The tests of the method as it's run here weren't blind: the calculation, and our rules for which values count, were refined after results on those cases had been seen, though nothing was fitted to them. Any level at which the 4f shell of Er gains or loses an electron is missing, and so is any charge that needs one. Localised holes have come out over 1 eV too deep, which for Li in MgO is over 150% of the measured depth."}, "values": {"host_band_gap_eV": 4.14, "stable_charges": [1, 0, -1], "further_charges_may_be_stable": true, "transition_levels": [{"charges": "+1/0", "above_valence_band_eV": 1.47, "below_conduction_band_eV": 2.67}, {"charges": "0/-1", "above_valence_band_eV": 1.75, "below_conduction_band_eV": 2.39}], "capture_of_a_carrier": {"charge_before": 0, "captures": "electron", "zero_phonon_line_eV": 2.39, "relaxation_energy_eV": 1.33, "mean_phonon_energy_meV": 47, "huang_rhys_factor": 28.5, "classical_barrier_to_nonradiative_capture_eV": 0.21, "emission_peak_if_radiative_eV": 1.06, "emission_width_at_300_K_eV": 0.69}}}}, "agreement": "The functionals r²SCAN, HSE06 and DD-RSH-CAM agree that this defect can turn negative (an acceptor level), but not on whether it can also turn positive (a donor level): in r²SCAN it is stable at a charge of 0 and −1; in HSE06 and DD-RSH-CAM at +1, 0 and −1. A level counts here however deep it is, and needn't dope the crystal. Further charges may be stable in each. Of the levels that can be compared, (+1/0) differs most: HSE06 and DD-RSH-CAM put it 4% and 36% of the way up their gaps, and differ by 32% of the gap. These results aren't independent: the hybrids start from r²SCAN's structures and spins, from each other's, or from their own with a further hole, and try no other charge, and r²SCAN takes HSE06's band edges. At a charge of +1 their spins differ, with a net moment of 0 μB in r²SCAN, 0 μB in HSE06 and 2 μB in DD-RSH-CAM.", "formation_energy_from_the_elements_in_mid_gap": {"about": "The guest comes from its element at 0 K, and any atom that it replaces returns to its own, so no compound limits their chemical potentials. The Fermi level is in the middle of HSE06's gap, and each method has its own lowest charge there. The elements have r²SCAN's structures and magnetic orders in each method, but for weak moments and moves worth under 0.05 eV, and any change that r²SCAN found in a larger supercell is added in each, unless the notes on HSE06 say otherwise. Unless it's noted otherwise, the r²SCAN and rev-vdW-DF2 values are VASP's, shifted by our DFT code's difference from it on single points in r²SCAN. The HSE06 value comes from the same code and supercells as its levels, with no dispersion forces. The rev-vdW-DF2 value comes from single points in VASP on r²SCAN's structures and spins, at each charge within 0.5 eV of the lowest in r²SCAN. HSE06's and rev-vdW-DF2's formation energies haven't been checked against measurements. The shift of VASP's values is 0.43 eV upwards. The 4f electrons of Er are held in the core, in the metal too, which may move all these values alike by some tenths of an eV.", "r²SCAN": {"program": "VASP, shifted towards our DFT code", "charge": -1, "energy_eV": -2.62}, "HSE06": {"program": "our DFT code", "charge": -1, "energy_eV": -2.78, "by_charge_with_fermi_level_at_valence_band_top_eV": {"+1": -1.96, "0": -1.85, "−1": -1.35}}, "rev-vdW-DF2": {"program": "VASP, shifted towards our DFT code", "charge": -1, "energy_eV": -2.39}, "agreement": {"on_the_sign": "they agree", "spread_eV": 0.39, "spread_as_percent_of_the_mean_size": 15}}, "explaining_quantities": {"about": "These are for the first supercell, and the charges that came out stable, except those whose energy is only an estimate. Each functional relaxes from the last one's structure, and stops once it's predicted to gain under 8 meV more (16 in r²SCAN, after its first step), so distances may be a few hundredths of an Å off its own minimum, or still the last one's. One k-point can split bonds that should be equal, by as much as 6% for a soft centre in a narrow gap, and so a splitting of that size doesn't show a real distortion. A guest's move off its site may be false too. Orbitals are Kohn–Sham ones at the supercell's one k-point, which misses the band edges, and count from that functional's own valence-band top with no correction for the cell's charge, so they aren't transition levels. The nearest atoms needn't all be bonded.", "host_band_edges_on_r²SCAN's_structure_with_the_mean_potentials_aligned": {"r²SCAN": {"valence_band_top_eV": 0.0, "conduction_band_bottom_eV": 1.8}, "HSE06": {"valence_band_top_eV": -0.92, "conduction_band_bottom_eV": 1.93}}, "host_static_permittivity_in_r²SCAN_principal_values": [9.6, 12.0, 12.0], "r²SCAN": {"moments_and_shares": "within VASP's atomic spheres", "nearest_atoms_of_the_replaced_atom_Å": {"O": [2.06, 2.06, 2.07, 2.07, 2.07, 2.07]}, "by_charge": {"0": {"nearest_atoms_Å": {"O": [2.11, 2.15, 2.15, 2.16, 2.19, 2.36]}, "guest_off_its_site_Å": 0.15, "largest_move_of_a_host_atom_Å": 0.18, "percent_of_the_trapped_carrier_on_the_guest": 1}, "-1": {"nearest_atoms_Å": {"O": [2.16, 2.17, 2.19, 2.19, 2.19, 2.2]}, "guest_off_its_site_Å": 0.0, "largest_move_of_a_host_atom_Å": 0.13, "the_cell's_moment_μB": 0, "highest_filled_orbital": {"eV": -0.07, "percent_on_the_guest": 0}, "lowest_empty_orbital": {"eV": 2.96, "percent_on_the_guest": 1}}}}, "HSE06": {"moments_and_shares": "Hirshfeld's and Voronoi's, in our DFT code", "nearest_atoms_of_the_replaced_atom_Å": {"O": [2.06, 2.06, 2.06, 2.06, 2.06, 2.06]}, "by_charge": {"+1": {"nearest_atoms_Å": {"O": [2.08, 2.1, 2.16, 2.21, 2.28, 2.36]}, "guest_off_its_site_Å": 0.42, "largest_move_of_a_host_atom_Å": 1.1, "the_cell's_moment_μB": 0, "highest_filled_orbital": {"eV": -0.13, "percent_on_the_guest": 0}, "lowest_empty_orbital": {"eV": 3.81, "percent_on_the_guest": 0}}, "0": {"nearest_atoms_Å": {"O": [2.13, 2.18, 2.18, 2.18, 2.22, 2.37]}, "guest_off_its_site_Å": 0.16, "largest_move_of_a_host_atom_Å": 0.2, "the_cell's_moment_μB": 1, "moment_on_the_guest_μB": 0.01, "highest_filled_orbital": {"eV": -0.13, "percent_on_the_guest": 0}, "lowest_empty_orbital": {"eV": 1.38, "percent_on_the_guest": 1}}, "-1": {"nearest_atoms_Å": {"O": [2.19, 2.19, 2.22, 2.22, 2.22, 2.22]}, "guest_off_its_site_Å": 0.0, "largest_move_of_a_host_atom_Å": 0.16, "the_cell's_moment_μB": 0, "highest_filled_orbital": {"eV": -0.09, "percent_on_the_guest": 0}, "lowest_empty_orbital": {"eV": 4.06, "percent_on_the_guest": 0}}}}, "DD-RSH-CAM": {"moments_and_shares": "Hirshfeld's and Voronoi's, in our DFT code", "nearest_atoms_of_the_replaced_atom_Å": {"O": [2.06, 2.06, 2.06, 2.06, 2.07, 2.07]}, "by_charge": {"+1": {"nearest_atoms_Å": {"O": [2.11, 2.11, 2.19, 2.19, 2.39, 2.4]}, "guest_off_its_site_Å": 0.34, "largest_move_of_a_host_atom_Å": 0.24, "the_cell's_moment_μB": 2, "moment_on_the_guest_μB": 0.01, "highest_filled_orbital": {"eV": -0.16, "percent_on_the_guest": 0}, "lowest_empty_orbital": {"eV": 3.73, "percent_on_the_guest": 1}}, "0": {"nearest_atoms_Å": {"O": [2.13, 2.19, 2.19, 2.2, 2.23, 2.39]}, "guest_off_its_site_Å": 0.17, "largest_move_of_a_host_atom_Å": 0.22, "the_cell's_moment_μB": 1, "moment_on_the_guest_μB": 0.01, "highest_filled_orbital": {"eV": -0.12, "percent_on_the_guest": 0}, "lowest_empty_orbital": {"eV": 3.7, "percent_on_the_guest": 1}}, "-1": {"nearest_atoms_Å": {"O": [2.2, 2.2, 2.22, 2.22, 2.22, 2.22]}, "guest_off_its_site_Å": 0.0, "largest_move_of_a_host_atom_Å": 0.16, "the_cell's_moment_μB": 0, "highest_filled_orbital": {"eV": -0.06, "percent_on_the_guest": 0}, "lowest_empty_orbital": {"eV": 5.41, "percent_on_the_guest": 0}}}}}, "structure": {"host": {"relaxed_in": "r²SCAN", "relaxed_by": "our DFT code", "cell": {"a": 4.759, "c": 3.201}, "sites": [["Sn", "2a", 0, 0, 0], ["O", "4f", 0.3059, 0.3059, 0]], "starting_structure": "a measured one from the Crystallography Open Database"}, "defect_in_r²SCAN": {"supercell_vectors_Å": [[9.519, 0.0, 0.0], [0.0, 9.519, 0.0], [0.0, 0.0, 9.603]], "the_16_nearest_atoms_from_the_guest_by_charge_Å": {"0": [["O", -0.88, 0.89, -1.7], ["O", 1.64, 1.39, 0.08], ["O", -1.4, -1.64, 0.08], ["O", -0.86, 0.87, 1.79], ["O", 1.04, -1.05, -1.62], ["O", 1.07, -1.08, 1.8], ["Sn", 0.11, -0.11, -3.15], ["Sn", 0.03, -0.03, 3.33], ["O", -3.17, 1.34, 0.06], ["O", -1.35, 3.18, 0.06], ["Sn", -2.31, 2.3, -1.57], ["Sn", -2.29, 2.29, 1.68], ["O", 3.38, -1.54, 0.08], ["O", 1.54, -3.38, 0.08], ["Sn", 2.5, 2.28, -1.54], ["Sn", -2.28, -2.5, -1.54]], "-1": [["O", 1.53, 1.53, 0.0], ["O", -1.54, -1.52, 0.0], ["O", 0.96, -0.97, 1.72], ["O", 0.96, -0.97, -1.72], ["O", -0.96, 0.97, 1.72], ["O", -0.96, 0.97, -1.72], ["Sn", 0.0, 0.0, 3.21], ["Sn", 0.0, 0.0, -3.21], ["O", 3.29, -1.45, 0.0], ["O", -3.3, 1.45, 0.0], ["O", 1.46, -3.3, 0.0], ["O", -1.46, 3.31, 0.0], ["Sn", 2.38, -2.38, 1.61], ["Sn", 2.38, -2.38, -1.62], ["Sn", -2.38, 2.38, 1.61], ["Sn", -2.39, 2.38, -1.61]]}}}, "notes": {"on all the methods": ["Charges from +1 to −1 were calculated, in a supercell of 72 atoms whose images lie 9.5 Å apart. There, at one mean-value k-point, away from Γ, VASP relaxed 29 defect structures with PBEsol, and then, with r²SCAN, the best at each charge that the defect held. A relaxation stops, often at its first step in the second functional, once it is predicted to gain under 4 meV more in the first or 8 meV in the second (16 after its first step), and that gain is counted. One that runs out of steps may have up to 50 meV left. The size correction (after Kumagai and Oba) uses a static permittivity of 9.6 to 12.0 by axis. Of the structures in PBEsol, 16 began from random distortions, at charges of +1 and −1, and twelve of these came to no usable end. Where PBEsol left other forms near the best there, the lowest few were relaxed in r²SCAN too. Last, one in PBEsol began from the best structure of a nearby charge. That stage found no clearly lower state that is counted.", "The 4f electrons of Er are held in the core, so any band edge, level or trapping that they would bring is left out.", "Only the nearest neighbours are listed, so longer bonds may be left out.", "Every value leaves out spin–orbit coupling, which in r²SCAN hardly changes the host's gap.", "The host was relaxed with its symmetry kept. On a coarser k-mesh that both codes took, VASP's gap with the supercell's PAW files differs from our DFT code's in HSE06 by −0.016 eV (−0.5%), and in DD-RSH-CAM by −0.038 eV (−0.9%).", "DD-RSH-CAM's share of exact exchange comes from the electronic permittivity in r²SCAN, and wasn't made self-consistent. Fitted to the screening in the random-phase approximation on r²SCAN's bands, its inverse range is 1.46 Å⁻¹.", "The search can still miss a lower structure. In 91 settled defects of a random sample, twelve further random starting structures at each charge that they held lowered the least energy at some Fermi level by over 0.1 eV in 11, in r²SCAN's first supercell. The median of those falls was 0.4 eV (17% of the gap), and the largest 1.9 eV. Counting unstable charges too, 27 of 424 states fell by over 0.1 eV. This record's values include no such further random structures.", "To scale any error here, 0.1 eV is 3.5% of this crystal's gap in HSE06. The tests and other runs of ours that the methods' notes cite mostly used earlier builds of the programs."], "on r²SCAN": ["Aligned by the mean electrostatic potential, HSE06's valence-band top lies 0.92 eV below r²SCAN's, and its conduction-band bottom 0.13 eV above r²SCAN's, whose gap is 1.80 eV with the supercell's settings. Unless it is said below, a deep level stays put while those edges move, so its depth changes by that edge's shift.", "With r²SCAN, VASP also relaxed the states that are stable or nearly so in a larger supercell, of 144 atoms whose images lie 13.5 Å apart, and corrected them likewise. That changed their energies by −0.01 eV at 0 with the hole trapped and 0.00 eV at −1. The results include those changes, while the structures and the relaxation that follows a capture are the first cell's. Any other charge takes the change of the nearest one that was repeated without a trapped carrier. Counting from the valence-band top, the first cell alone gave (0/−1) at 0.84 eV.", "At the level (0/−1) the hole is localised on a single O (one with 1 Er and 2 Sn neighbours). Its energy is taken from the orbital that it empties, in the distorted cell with that orbital filled, since r²SCAN would spread it out, and moves with the valence-band top from r²SCAN to HSE06. It isn't known whether the defect can turn positive, since no starting structure put a second hole into the first one's distortion.", "At a charge of −1, it has 6 O at 2.16 to 2.20 Å, where Sn had 6 O at 2.06 Å. At a charge of 0 the defect has the localised hole. 79% of its orbital is on one O. The O's 2 bonds to Sn, of 2.02 Å, lengthen by 0.10 Å, and its bond to Er, of 2.19 Å, lengthens by 0.16 Å.", "At a charge of +1 it or the atoms near it can rearrange, but the best such structure that was found misses being stable by 0.31 eV where it comes nearest: it has 6 O at 2.07 to 2.35 Å, where Sn had 6 O at 2.06 Å, and lies 0.4 Å off the site, and one O atom has moved 1.1 Å off its site, and two O have formed a bond of 1.51 Å.", "At a charge of 0 the defect can capture an electron from the conduction-band bottom, which frees 1.99 eV. The atoms then move, by 3.0 amu^½ Å in mass-weighted distance, and give 1.06 eV to phonons, so the emission peaks at 0.94 eV. Of that relaxation, 0.32 eV is the correction for the cell's size, mostly for the ions' polarisation beyond it. The motion and its forces are only those within the cell. By the forces that set off that motion, the phonons' mean energy is 50 meV, and so the Huang–Rhys factor is 21. That makes the band 0.54 eV wide at half its height in the cold, and 0.63 eV at 300 K. The two states' parabolas cross 0.21 eV up, which is the classical barrier to capture without light. Any error in HSE06's gap passes into these energies. Stiff modes rule the phonons' mean energy, so the Huang–Rhys factor is a lower bound. This isn't the light of a transition within Er's own d or f shells, which wasn't calculated. In our tests of an earlier version of this method in GaN, emission peaks were 0.15 to 0.9 eV too low, or 4 to 26% of its gap.", "By this method a hole also traps itself in the perfect crystal, by 0.19 eV, so no more than the rest of its depth binds it to the defect.", "O₂ is taken as no richer than at 1000 K and 1 bar, and all else is at 0 K.", "HSE06 often makes so wide a gap too narrow, by a few tenths of an eV or, in the widest, by over 2 eV, so levels may lie further from one edge or both than is given, and one just inside the true gap may be missed. The edges' error also passes into the formation energies of charged states, and of those with a shallow or localised carrier.", "The chemical potentials rest on energies at 0 K in r²SCAN, by our DFT code, of the elements, the host and any competing phases, each relaxed within its symmetry and searched for lower magnetic states in small cells. Those phases were picked from lists of known and predicted crystals by earlier calculations and learned potentials' estimates, so one may have been missed. Unmeasured cells that seem to be only the host with a little of the guest weren't counted.", "In our DFT code's runs too the 4f electrons of Er were held in the core, which can put a potential that is counted from the metal some tenths of an eV off."], "on HSE06": ["Our DFT code then relaxed the perfect cell and three of the defect's structures in HSE06, on the same lattice. The perfect cell's atoms hardly moved. The valence-band top and the gap of 2.86 eV are HSE06's by our DFT code for the crystal's own cell, whose atoms were relaxed likewise, but on a k-mesh and with its symmetry kept. That widened the gap by 0.01 eV.", "At each structure's end our DFT code searched for a lower electronic state, with the net spin free. The atoms were held in that search, so it can miss a state that is lower only once they have moved. For the states that count it found none more than 0.03 eV lower.", "With r²SCAN, VASP also relaxed the states that are stable or nearly so in a larger supercell, of 144 atoms whose images lie 13.5 Å apart, and corrected them likewise. That changed their energies by −0.01 eV at 0 and 0.00 eV at −1. HSE06 wasn't run in that cell, and its energies at those charges are given the same changes. Any other charge takes the change of the nearest one that was repeated without a trapped carrier. Where its own hole is spread and not trapped, that state takes the change of the one without it.", "As the Fermi level rises through the gap, the defect's charge goes from +1 to 0, then −1. (+1/0) lies 0.11 eV above the valence-band top and 2.75 eV below the conduction-band bottom. (0/−1) lies 0.50 eV above the valence-band top and 2.36 eV below the conduction-band bottom.", "Counting from the valence-band top, the study from r²SCAN's energies, in HSE06's gap of 2.85 eV on r²SCAN's structure, has (0/−1) at 0.86 eV. That study's energy at a charge of 0 isn't plain r²SCAN's, whose self-interaction tends to spread a carrier. The trapped hole's energy is taken from its orbital, as calculated in the same structure without that carrier.", "At a charge of −1, it has 6 O at 2.19 to 2.22 Å, where Sn had 6 O at 2.06 Å. At a charge of 0, with one unpaired electron and 81% of the atoms' spin on one O, it has 6 O at 2.13 to 2.37 Å, where Sn had 6 O at 2.06 Å. At a charge of +1, it has 6 O at 2.08 to 2.36 Å, where Sn had 6 O at 2.06 Å, and lies 0.4 Å off the site, and one O atom has moved 1.1 Å off its site, and two O have formed a bond of 1.48 Å.", "The defect's own relaxation in HSE06 gained 0.06 eV at +1, 0.04 eV at 0 and 0.02 eV at −1. With self-interaction taken out, the study in r²SCAN traps a hole 0.86 eV from the valence-band top, at a charge of 0. Methods can differ by half an eV or more on such a carrier, even on one structure.", "At a charge of 0 the defect can capture an electron from the conduction-band bottom, which frees 2.36 eV. The atoms then move, by 3.3 amu^½ Å in mass-weighted distance, and give 1.20 eV to phonons, so the emission peaks at 1.17 eV. Of that relaxation, 0.30 eV is the correction for the cell's size, mostly for the ions' polarisation beyond it. The motion and its forces are only those within the cell. By the forces that set off that motion, the phonons' mean energy is 47 meV, and so the Huang–Rhys factor is 26. That makes the band 0.56 eV wide at half its height in the cold, and 0.66 eV at 300 K. The two states' parabolas cross 0.28 eV up, which is the classical barrier to capture without light. Any error in HSE06's gap passes into these energies. Stiff modes rule the phonons' mean energy, so the Huang–Rhys factor is a lower bound. This isn't the light of a transition within Er's own d or f shells, which wasn't calculated. This hybrid's light, as it's calculated here, wasn't checked against measurement.", "No starting structure put a second hole into the first one's distortion, so a state with two may lie lower than any here, which would deepen its level or add one.", "The level (+1/0) lies so near the valence-band top that the charge +1 may not be stable. In the study in r²SCAN, the last hole at a charge of +1 is bound hardly more deeply, if at all, than one that traps itself in the perfect crystal, which gains 0.19 eV with its self-interaction avoided. So it may belong or pass to the host, and that charge may not be stable. HSE06 often makes so wide a gap too narrow, by a few tenths of an eV or, in the widest, by over 2 eV, so levels may lie further from one edge or both than is given, and one just inside the true gap may be missed.", "The search can miss holes that are trapped on separate anions, and the hybrid was given a further start for them only where its notes say so, on one choice of atoms. So a state with several holes may lie lower than any here, by some tenths of an eV or more, which would move or add levels on the valence band's side.", "This Er has no valence electron left to give once the defect's charge is −1, so at +1 the further holes are on the host's atoms."], "on DD-RSH-CAM": ["Our DFT code then relaxed the perfect cell and four of the defect's structures in DD-RSH-CAM, on the same lattice. The perfect cell's atoms moved by up to 0.01 Å, which gained 0.02 eV, and the defect's structures were given the same moves beforehand. The valence-band top and the gap of 4.14 eV are DD-RSH-CAM's by our DFT code for the crystal's own cell, whose atoms were relaxed likewise, but on a k-mesh and with its symmetry kept. That widened the gap by 0.02 eV. DD-RSH-CAM's share of exact exchange falls from 100% at short range to 24% at long range, which is the inverse of the crystal's electronic permittivity, and is half way between at 0.3 Å.", "At each structure's end our DFT code searched for a lower electronic state, with the net spin free. The atoms were held in that search, so it can miss a state that is lower only once they have moved. For the states that count it found none more than 0.03 eV lower.", "At a charge of +1 the defect was also relaxed from this hybrid's state at a charge of 0, with a further hole put on another O nearby, which gave the state that counts, whose gain on relaxing is from there. It takes the larger supercell's change at 0, whatever is said of its own charge.", "With r²SCAN, VASP also relaxed the states that are stable or nearly so in a larger supercell, of 144 atoms whose images lie 13.5 Å apart, and corrected them likewise. That changed their energies by −0.01 eV at 0 and 0.00 eV at −1. DD-RSH-CAM wasn't run in that cell, and its energies at those charges are given the same changes. Any other charge takes the change of the nearest one that was repeated without a trapped carrier. Where its own hole is spread and not trapped, that state takes the change of the one without it.", "As the Fermi level rises through the gap, the defect's charge goes from +1 to 0, then −1. (+1/0) lies 1.47 eV above the valence-band top and 2.67 eV below the conduction-band bottom. (0/−1) lies 1.75 eV above the valence-band top and 2.39 eV below the conduction-band bottom.", "Counting from the valence-band top, the study from r²SCAN's energies, in HSE06's gap of 2.9 eV, has (0/−1) at 0.86 eV. That puts (0/−1) 1.99 eV below HSE06's conduction-band bottom. That study's energy at a charge of 0 isn't plain r²SCAN's, whose self-interaction tends to spread a carrier. The trapped hole's energy is taken from its orbital, as calculated in the same structure without that carrier.", "At a charge of −1, it has 6 O at 2.21 Å, where Sn had 6 O at 2.06 Å. At a charge of 0, with one unpaired electron and 89% of the atoms' spin on one O, it has 6 O at 2.13 to 2.39 Å, where Sn had 6 O at 2.06 Å. At a charge of +1, with two unpaired electrons and 89% of the atoms' spin on two O, it has 6 O at 2.11 to 2.40 Å, where Sn had 6 O at 2.06 Å, and lies 0.3 Å off the site.", "The defect's own relaxation in DD-RSH-CAM gained 0.78 eV at +1, 0.10 eV at 0 and 0.06 eV at −1. With self-interaction taken out, the study in r²SCAN traps a hole 0.86 eV from the valence-band top, at a charge of 0. Methods can differ by half an eV or more on such a carrier, even on one structure.", "At a charge of 0 the defect can capture an electron from the conduction-band bottom, which frees 2.39 eV. The atoms then move, by 3.5 amu^½ Å in mass-weighted distance, and give 1.33 eV to phonons, so the emission peaks at 1.06 eV. Of that relaxation, 0.30 eV is the correction for the cell's size, mostly for the ions' polarisation beyond it. The motion and its forces are only those within the cell. By the forces that set off that motion, the phonons' mean energy is 47 meV, and so the Huang–Rhys factor is 29. That makes the band 0.59 eV wide at half its height in the cold, and 0.69 eV at 300 K. The two states' parabolas cross 0.21 eV up, which is the classical barrier to capture without light. Any error in DD-RSH-CAM's gap passes into these energies. Stiff modes rule the phonons' mean energy, so the Huang–Rhys factor is a lower bound. This isn't the light of a transition within Er's own d or f shells, which wasn't calculated. This hybrid's light, as it's calculated here, wasn't checked against measurement.", "In the study in r²SCAN, the last hole at a charge of +1 is bound hardly more deeply, if at all, than one that traps itself in the perfect crystal, which gains 0.19 eV with its self-interaction avoided. So it may belong or pass to the host, and that charge may not be stable. In our tests on oxides of Zn, Cd or main-group metals, DD-RSH-CAM's gap was usually wider than the measured one, in nine of them by 0.7 eV on average. So this gap may be too wide, and levels may lie nearer one edge or both than is given.", "The search can miss holes that are trapped on separate anions, and the hybrid was given a further start for them only where its notes say so, on one choice of atoms. So a state with several holes may lie lower than any here, by some tenths of an eV or more, which would move or add levels on the valence band's side.", "A further hole began with its spin parallel to the others. "]}, "run_times": ["HSE06 single point, with a search for lower states, in our DFT code (72 atoms): 282 s on 8 vCPUs (AMD EPYC).", "HSE06 relaxation, with a search for lower states, in our DFT code (72 atoms): 135 s on 8 vCPUs (AMD EPYC).", "HSE06 band edges of the host in our DFT code (6 atoms): 7 s on 16 vCPUs (AMD EPYC).", "HSE06 relaxation of the host's own cell in our DFT code (6 atoms): 16 s on 8 vCPUs (AMD EPYC).", "HSE06 band edges of the host in our DFT code (6 atoms): 15 s on 8 vCPUs (AMD EPYC).", "HSE06 relaxation, with a search for lower states, in our DFT code, 3 runs (72 atoms): 13 to 21 s each on one H200.", "DD-RSH-CAM single point, with a search for lower states, in our DFT code (72 atoms): 334 s on 8 vCPUs (AMD EPYC).", "DD-RSH-CAM relaxation, with a search for lower states, in our DFT code, 2 runs (72 atoms): 217 to 3,101 s each on 8 vCPUs (AMD EPYC, Intel Xeon).", "DD-RSH-CAM band edges of the host in our DFT code (6 atoms): 11 s on 16 vCPUs (AMD EPYC).", "DD-RSH-CAM relaxation of the host's own cell in our DFT code (6 atoms): 16 s on 8 vCPUs (AMD EPYC).", "DD-RSH-CAM band edges of the host in our DFT code (6 atoms): 15 s on 8 vCPUs (AMD EPYC).", "DD-RSH-CAM relaxation, with a search for lower states, in our DFT code, 3 runs (72 atoms): 21 to 36 s each on one H200.", "HSE06 single point, with a search for lower states, in our DFT code (72 atoms): 13 s on one H200.", "DD-RSH-CAM single point, with a search for lower states, in our DFT code (72 atoms): 13 s on one H200.", "HSE06 single point of a reference in our DFT code, 2 runs (2 atoms): 22 to 30 s each on 8 vCPUs (AMD EPYC).", "r²SCAN single point, with a search for lower states, in our DFT code, 3 runs (72 atoms): 32 to 72 s each on 8 vCPUs (AMD EPYC, Intel Xeon).", "r²SCAN single point of a reference in our DFT code, 2 runs (2 atoms): 3 to 5 s each on 8 vCPUs (AMD EPYC)."]}